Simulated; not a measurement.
{"formula": "Ru3Rh", "space_group": "Pmmn", "property": "Mössbauer parameters", "of": {"nucleus": "99Ru"}, "method": {"name": "r²SCAN", "program": "dft", "known_error": "In our tests its isomer shifts missed 11 measured ones by 0.06 mm/s on average, of a range of 1.9."}, "notes": ["The parameters are for atoms at rest. Velocities are for the γ ray of 89.4 keV. The coupling is eQVzz, for the excited level's tabulated quadrupole moment Q of +231 mb (Stone, IAEA, INDC(NDS)-0833, 2021). A site's number counts its element's sites in the structure's order.", "The isomer shift is against Ru metal, from the density at the nucleus by a straight line that is fitted to the measured shifts of 11 sites. Four of those are complex ions, which we calculated in salts of our own choice. We haven't compared this nucleus's calculated couplings with measured ones."], "structure": {"origin_choice": 2, "cell": {"a": 4.27, "b": 5.408, "c": 4.688}, "sites": [["Ru", "2a", 0.25, 0.25, 0.1693], ["Ru", "4e", 0.25, 0.0003, 0.6664], ["Rh", "2b", 0.25, 0.75, 0.1642]], "relaxed_in": "r²SCAN", "starting_structure": "a calculated one from the Alexandria database"}, "values": {"sites": {"Ru1": {"isomer_shift_mm_per_s": 0.0, "quadrupole_coupling_mm_per_s": 0.04, "Vzz_1e21_V_per_m2": 0.51, "asymmetry": 0.27, "Vzz_axis": "along b (towards a neighbouring Rh)"}, "Ru2": {"isomer_shift_mm_per_s": -0.01, "quadrupole_coupling_mm_per_s": 0.02, "Vzz_1e21_V_per_m2": 0.3, "asymmetry": 0.8, "Vzz_axis": "along its bonds to Rh and Ru"}}, "mean_isomer_shift_mm_per_s": -0.01}, "ground_state": {"method": "r²SCAN", "program": "dft", "energy_above_hull_meV_per_atom": 13, "magnetic_order": "none"}, "notes_on_the_results": {"notes": ["By Löwdin's projections, Ru1's d orbitals hold 7.18 electrons, and dxy + dx²−y² − (dxz + dyz)/2 − dz² is −0.02, with z along the axis of Vzz; Ru2's d orbitals hold 7.18 electrons, and dxy + dx²−y² − (dxz + dyz)/2 − dz² is −0.03, with z along the axis of Vzz. These counts move charge from anions to cations, so they compare only between sites with like neighbours, and to about 0.03 electron. A positive imbalance makes Vzz more positive, but uneven p orbitals, which aren't counted, often outweigh it."]}, "run_times": {"this_property": ["r²SCAN single point with electric field gradients, 2 runs (8 atoms): 18 s (1,760 k-points) and 26 s (3,640 k-points) on 16 vCPUs (Intel Xeon).", "r²SCAN single point (8 atoms, 864 k-points): 31 s on 4 vCPUs (Intel Xeon).", "Together these used 14 vCPU-minutes."]}}